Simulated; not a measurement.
{"formula": "HfZrO4", "space_group": "I4_1md", "property": "relaxed structure and formation energy", "method": {"name": "r²SCAN", "program": "dft", "known_error": "On oxides and halides in our tests, it missed measured formation enthalpies by 0.07 eV per atom and volumes by 1% on average. Its competing phases and elements may have used any of our builds. Put on one zero, their energies agreed within 0.13 meV per atom in nine of ten, but about one magnetic run in fifty ended in another state."}, "notes": ["The values with spin–orbit coupling rest on a further run, with no atom moved. All the others leave it out.", "The hull is built from a list of measured and predicted phases of these elements, in the same method. Most of those were relaxed by a learned potential and then loosely by DFT, which in a few left the potential's cell as it was.", "In our tests the cohesive energies of 22 transition metals missed by 0.4 eV per atom on average, and a compound carries its elements' errors in proportion.", "A label such as O1 counts that element's sites, in the structure's order.", "The formation energy is relative to hcp Hf, ω-Zr (lower in r²SCAN than its usual form) and O₂ molecules.", "The relaxed crystal is itself among the listed phases, one from the Materials Project.", "The gap in r²SCAN is typically 20 to 30% too narrow, by our tests."], "values": {"formation_energy_eV_per_atom": -3.734, "energy_above_hull_meV_per_atom": 37, "cohesive_energy_eV_per_atom": 7.64, "band_gap_eV": 4.82, "gap_is_direct": false, "least_direct_gap_eV": 4.9, "density_g_per_cm3": 8.25, "volume_Å3_per_atom": 11.2, "magnetic_order": "none", "formation_energy_with_spin_orbit_eV_per_atom": -3.732, "band_gap_with_spin_orbit_eV": 4.82, "least_direct_gap_with_spin_orbit_eV": 4.9, "dimensions_of_bonding": 3, "is_polar": true, "nearest_neighbours_Å": {"Hf–O": 2.06, "Zr–O": 2.07}, "neighbours": {"Hf": "8 O (4 at 2.06 and 4 at 2.38 to 2.40 Å) [distorted HfO₈ cube]", "Zr": "8 O (4 at 2.07 and 4 at 2.38 to 2.41 Å) [distorted ZrO₈ cube]", "O1": "2 Hf at 2.06 Å (121° apart) and 2 Zr at 2.40 Å", "O2": "4 Zr (2 at 2.07 and 2 at 2.38 Å, the nearest two 120° apart)", "O3": "2 Zr at 2.07 Å (120° apart) and 2 Hf at 2.39 Å", "O4": "4 Hf (2 at 2.06 and 2 at 2.40 Å, the nearest two 121° apart)", "O5": "2 Hf at 2.06 and 2.38 Å and 2 Zr at 2.07 and 2.41 Å"}, "shortest_distances_of_other_pairs_Å": {"Zr–Zr": 3.59, "Hf–Hf": 3.59, "Hf–Zr": 3.59}, "lowest_mixture_of_other_formulas": [{"formula": "HfO2", "space_group": "P2_1/c", "share_of_atoms": 0.5, "formation_energy_eV_per_atom": -3.802, "structure_is_from": "the Materials Project"}, {"formula": "ZrO2", "space_group": "P2_1/c", "share_of_atoms": 0.5, "formation_energy_eV_per_atom": -3.742, "structure_is_from": "the Materials Project"}], "energy_above_that_mixture_meV_per_atom": 37}, "structure": {"cell": {"a": 7.178, "c": 10.43}, "sites": [["Hf", "8b", 0, 0.2502, 0], ["Zr", "8b", 0, 0.2498, 0.499], ["O", "4a", 0, 0, 0.0969], ["O", "4a", 0, 0, 0.3484], ["O", "4a", 0, 0, 0.5986], ["O", "4a", 0, 0, 0.8471], ["O", "16c", 0.2482, 0.2511, 0.1512]], "relaxed_in": "r²SCAN", "before_relaxation": {"source": "a calculated one from the Materials Project", "space_group": "Cm", "cell": {"a": 12.625, "b": 7.244, "c": 7.244, "beta": 124.98}, "sites": [["Hf", "2a", 0, 0, 0], ["Hf", "2a", 0.0009, 0, 0.502], ["Hf", "4b", 0.2503, 0.2493, 0.5017], ["Zr", "2a", 0.5014, 0, 0.0036], ["Zr", "2a", 0.5019, 0, 0.5049], ["Zr", "4b", 0.2517, 0.2493, 0.0038], ["O", "2a", 0.143, 0, 0.8731], ["O", "2a", 0.1466, 0, 0.4219], ["O", "2a", 0.3909, 0, 0.6285], ["O", "2a", 0.3927, 0, 0.1578], ["O", "2a", 0.6441, 0, 0.9157], ["O", "2a", 0.6474, 0, 0.3779], ["O", "2a", 0.8942, 0, 0.6595], ["O", "2a", 0.8961, 0, 0.1344], ["O", "4b", 0.1084, 0.2613, 0.6045], ["O", "4b", 0.109, 0.2334, 0.1115], ["O", "4b", 0.357, 0.2314, 0.8546], ["O", "4b", 0.3569, 0.2738, 0.3624]]}}, "notes_on_the_results": {"notes": ["DFT reaches this structure both by itself and after a learned potential has taken the relaxation's first steps. No distortion of lower symmetry was looked for, except any that an order of spins or orbitals brings, so the crystal may be unstable against one.", "The crystal's relaxation began in space group Cm with 24 atoms in the primitive cell, and ended within 0.03 Å of the higher symmetry of space group I4_1md.", "Through its 8 O, Hf shares edges with 6 Hf and 6 Zr. Through its 8 O, Zr shares edges with 6 Hf and 6 Zr.", "Another structure of this formula, one from the Materials Project in space group I4_1/a, is level with the crystal, and has nearly the same volume.", "No moments survive from a start with parallel spins.", "The band gap is indirect, from the zone-boundary point k = (0, 0, 1) to Γ. The least direct gap lies at Γ. Here k is in the reciprocal axes of the conventional cell."]}, "run_times": {"relaxation_and_ground_state": ["The learned potential PET-MAD, first guess at the structure, which DFT may not use (24 atoms): 14 s on 4 vCPUs (AMD EPYC).", "r²SCAN single point, 2 runs (24 atoms, 48 k-points, spin-polarised): 14 to 19 s each on 16 vCPUs (AMD EPYC).", "r²SCAN single point (24 atoms, 24 k-points): 16 s on 4 vCPUs (AMD EPYC).", "r²SCAN relaxation, 3 runs (24 atoms): from 15 s (24 k-points, 5 steps) to 36 s (48 k-points, 8 steps) on 16 vCPUs (AMD EPYC), summing to 74 s.", "r²SCAN single point with band energies, 3 runs (24 atoms, 48 k-points): from 12 s (bands at 17 k-points) to 24 s (bands at 88 k-points) on 16 vCPUs (AMD EPYC), summing to 54 s.", "r²SCAN+SOC single point with band energies (24 atoms, 24 k-points, bands at 12 k-points): 38 s on 16 vCPUs (AMD EPYC).", "Together these used 55 vCPU-minutes."]}}